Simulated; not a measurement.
{"series": "Al(C2H5)3F* → Al(C2H5)2F* + C2H5*, on the clean faces of conductors", "what_changes": "the face", "about": "These values are gathered from the members' own records, and the series may have further members that aren't given here. A pair of members is compared in the methods that have both. The methods disagree on it if two put it in opposite orders, each by more than any stated margin, and it's otherwise too close to tell if one is within that margin. Signs are counted likewise. A percentage is null where the mean size is within the margin. Agreement between methods doesn't show that they're right.", "quantities": [{"quantity": "the reaction's energy, in eV", "methods_and_checks": ["Plane-wave PAW DFT. rev-vdW-DF2 made the structures and vibrations, from starts that learned potentials proposed, and r²SCAN+rVV10, optB88-vdW and RPBE are single points on those structures. optB88-vdW is close kin to rev-vdW-DF2, so their agreement shows little, and RPBE has no dispersion, so it binds large fragments too weakly. A star marks what is adsorbed. Each fragment is alone in its cell on a clean face, where a film that grows is crowded and rough. Energies are electronic, with no zero-point energy unless they say so. Against 9 binding energies of H, O and small molecules on Ru, Rh and Ir, derived from measurements, the mean absolute error was 0.33 eV (29% of the mean size) in rev-vdW-DF2, 0.49 (43%) in r²SCAN+rVV10, 0.33 (29%) in optB88-vdW and 0.29 (25%) in RPBE. In rev-vdW-DF2, all of them were too strong. RPBE's error is mostly that of NH₃ and two alkanes, which it binds too weakly or not at all. In rev-vdW-DF2, 7 differences between them of over 0.2 eV (0.61 on average) were 25% off, and 100% had the right sign. So rev-vdW-DF2 missed our pass mark (0.2 eV and 25%, with differences under 50% off and 85% right in sign). Trends between faces are barely tested. No measured case had a halogen, a precursor or a large ligand, or was on Mo or a compound. In all 26 whole reactions that were checked against tabulated enthalpies (of metal halides, carbonyls and RuO₄), all four methods put the way from the gaseous precursor to the film too far uphill, by a mean 1.6 to 1.9 eV a molecule (47% to 57% of the mean size). Their spread doesn't show this error, and how it's shared among the steps is unknown."], "members": [{"member": "Al₃Ta(110)", "rev-vdW-DF2": -0.45, "optB88-vdW": -0.31, "RPBE": -0.26}, {"member": "Al₃Ti(110)", "rev-vdW-DF2": -0.22, "r²SCAN+rVV10": -0.22, "optB88-vdW": -0.11, "RPBE": -0.12}, {"member": "D0₂₃-ZrAl₃(110)", "rev-vdW-DF2": -0.41, "r²SCAN+rVV10": -0.47, "optB88-vdW": -0.28, "RPBE": -0.29}, {"member": "IrAl(110)", "rev-vdW-DF2": -0.79, "r²SCAN+rVV10": -0.71, "optB88-vdW": -0.82, "RPBE": -1.1}, {"member": "RhAl(110)", "note": "Al(C2H5)3F* is 0.16 eV higher in rev-vdW-DF2 in the lowest pose found with no bond past the usual limit.", "rev-vdW-DF2": -0.44, "r²SCAN+rVV10": -0.28, "optB88-vdW": -0.51, "RPBE": -0.85}, {"member": "RuAl(100)", "rev-vdW-DF2": -0.44, "r²SCAN+rVV10": -0.46, "optB88-vdW": -0.35, "RPBE": -0.31}, {"member": "RuAl(110)", "rev-vdW-DF2": -0.63, "r²SCAN+rVV10": -0.66, "optB88-vdW": -0.56, "RPBE": -0.77}, {"member": "γ-TiAl(110)", "rev-vdW-DF2": -0.31, "r²SCAN+rVV10": -0.4, "optB88-vdW": -0.19, "RPBE": -0.17}]}, {"quantity": "the barrier, as the rise from the reactants to the highest of them, the top and the products, in eV"}]}